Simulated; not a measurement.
{"material": "amorphous B₃₁H₃₀Si₂₆N₁₃ at 1.733 g/cm³", "family": "covalent amorphous films", "design": {"base": "B", "second": "Si", "second_percent": 26, "third": "H", "third_percent": 30, "fourth": "N", "fourth_percent": 13, "packing": 75}, "nominal_atomic_percent": {"B": 31.0, "H": 30.0, "N": 13.0, "Si": 26.0}, "method": "One cell of this glass, which learned potentials quenched from the melt and DFT then relaxed. One cell's values scatter about the glass's. Springs hindered gas molecules from forming while it was hot, and where there is Si they also hinder any O from bonding to C or H. The density is an input. So fast a quench leaves far more dangling bonds than a real film has, and the composition may really crystallise or unmix. VASP then calculated the cells in r²SCAN+rVV10 at one k-point, without spin. A cell counts as relaxed if no force is over 0.15 eV/Å. A learned potential proposes how the ions follow a strain or a field, and directions in which it slides are pinned. That can leave one cell's modulus a fifth too high. The moduli are Voigt's averages, an upper bound. Neighbours are counted within 0.4 Å of the sum of their covalent radii but not across four-membered rings, and their means are over the atoms other than hydrogen. The mean bond length averages each kind of bond's median, and leaves out bonds to hydrogen. The formation energy is from the elements' crystals and molecules, whose runs had their own cutoff and k-meshes, with no correction. The electrons' responses are plain r²SCAN's. The spectrum is of independent electrons on a finer mesh, with the empty bands raised by HSE06's shift. The index is at 633 nm, from ε∞ in a finite field, with that spectrum's dispersion. A defect's absorption can pull a cell's index below √ε∞.", "check_against_measurements": {"summary": "Against measurements on deposited films, at their measured densities, this method's mean error, and its root-mean-square error in a change, were: Young's modulus 15% high and 31% (9 cases, and 4 with no value); index 31% high and 76% (10 cases, and 7 with no value); dielectric constant κ 4% low and 23% (13 cases, and 1 with no value). Over amorphous materials of all sorts, they were 1% high and 2% for 50 bond lengths, and 1% high and 13% for 53 coordination numbers. The index did no better than predicting no change. No formation energy or thermal conductivity was compared.", "properties": {"Young's modulus": {"bar": "missed, with an error in a change of 31%, against a bar of 22% and 143% for predicting no change", "least_change_taken_as_resolved": "37%"}, "dielectric constant κ": {"bar": "missed, with an error in a change of 23%, against a bar of 15% and 40% for predicting no change", "least_change_taken_as_resolved": "27%"}, "mean bond length": {"bar": "missed, with an error in a change of 2.7% among films, against a bar of 2% and 22% for predicting no change", "least_change_taken_as_resolved": "4%"}, "mean coordination number": {"bar": "missed, with an error in a change of 13% (15% among films), against a bar of 10% and 69% for predicting no change", "least_change_taken_as_resolved": "17%"}}, "failed": {"refractive index": "an error in a change of 76%, against a bar of 3.5% and 18% for predicting no change"}}, "caution": "Some of these results are doubtful; see the notes after them.", "atoms_in_the_cell": {"B": 39, "H": 39, "N": 16, "Si": 33}, "density_g_per_cm3": 1.733, "youngs_modulus_gpa": 71.659, "mean_coordination": 4.273, "mean_bond_length_angstrom": 1.911, "formation_energy_ev_per_atom": -0.143, "pressure_gpa": -1.799, "bulk_modulus_gpa": 45.295, "shear_modulus_gpa": 28.981, "failures": [], "structure_from_the_learned_potential": {"cubic_cell_side_angstrom": 11.559, "positions_angstrom": {"B": [[6.175, 7.693, 8.916], [6.807, 0.12, 1.685], [8.467, 6.31, 0.38], [4.336, 6.298, 7.172], [1.049, 9.788, 2.022], [3.984, 1.869, 8.851], [5.91, 6.187, 7.991], [5.347, 7.741, 7.358], [0.918, 6.414, 2.573], [0.376, 7.175, 1.094], [10.965, 7.455, 2.499], [5.93, 2.072, 6.489], [5.741, 9.076, 5.162], [10.633, 0.311, 3.431], [9.584, 0.481, 5.657], [2.09, 7.133, 1.445], [11.372, 9.093, 3.106], [5.553, 6.259, 9.714], [4.912, 7.839, 10.176], [8.433, 6.236, 3.746], [4.762, 8.767, 8.664], [7.175, 11.483, 11.253], [2.304, 7.486, 3.201], [9.121, 0.493, 1.435], [1.365, 8.613, 0.711], [3.836, 6.403, 10.038], [2.488, 11.421, 5.97], [8.084, 4.415, 2.13], [3.305, 7.968, 9.365], [1.743, 9.972, 5.18], [3.623, 7.899, 7.595], [8.108, 0.163, 3.731], [1.581, 9.217, 3.606], [2.536, 8.82, 2.071], [4.452, 5.381, 8.688], [11.277, 8.776, 1.382], [8.821, 9.263, 6.987], [8.095, 10.408, 9.106], [3.051, 6.444, 8.425]], "H": [[3.616, 9.296, 1.9], [4.221, 11.502, 3.567], [2.888, 0.698, 5.218], [7.287, 8.086, 9.085], [5.936, 8.292, 6.333], [5.967, 3.221, 6.815], [4.264, 2.392, 7.784], [10.521, 9.72, 3.652], [3.201, 7.054, 3.846], [7.6, 6.867, 3.168], [1.597, 2.831, 6.092], [8.348, 7.368, 0.924], [9.86, 7.033, 2.558], [6.826, 5.57, 7.554], [10.634, 11.119, 7.992], [4.385, 4.208, 8.719], [8.875, 6.646, 4.775], [2.959, 10.249, 5.653], [10.379, 9.213, 0.722], [7.761, 3.251, 2.171], [6.291, 5.52, 10.511], [11.496, 6.463, 0.251], [6.703, 8.729, 4.55], [3.134, 2.473, 9.468], [9.171, 4.595, 7.645], [4.894, 9.955, 8.624], [8.304, 10.096, 1.106], [1.357, 9.255, 6.047], [8.829, 9.666, 9.691], [2.959, 8.47, 6.809], [10.038, 4.348, 5.534], [4.988, 10.721, 6.253], [10.248, 6.362, 6.347], [8.431, 8.809, 5.959], [4.66, 8.78, 4.755], [9.797, 2.633, 3.887], [5.147, 8.356, 11.226], [9.663, 0.821, 6.806], [3.698, 1.436, 0.295]], "N": [[8.027, 11.061, 0.917], [8.269, 0.137, 5.172], [8.029, 10.284, 7.648], [6.766, 0.145, 3.12], [6.61, 1.076, 7.329], [7.773, 5.129, 0.915], [5.357, 1.74, 5.185], [6.178, 0.628, 0.496], [9.277, 0.342, 2.889], [8.801, 4.945, 3.271], [5.429, 3.404, 0.474], [5.792, 10.596, 5.617], [7.333, 11.379, 9.842], [11.446, 10.59, 7.663], [5.202, 1.621, 9.724], [10.782, 0.343, 4.887]], "Si": [[1.126, 5.939, 8.167], [1.477, 2.045, 0.892], [0.452, 0.109, 1.85], [8.231, 2.83, 10.07], [6.814, 4.198, 11.367], [5.445, 0.275, 4.279], [4.331, 3.086, 4.572], [11.2, 3.6, 0.958], [0.414, 3.786, 8.81], [7.215, 11.28, 6.503], [10.69, 8.844, 7.538], [5.041, 1.812, 11.41], [6.715, 1.298, 9.049], [2.691, 0.493, 7.99], [9.654, 6.227, 10.342], [1.096, 2.071, 7.285], [0.466, 0.075, 6.158], [1.628, 8.796, 10.246], [2.937, 5.751, 0.158], [5.296, 5.011, 3.502], [0.024, 7.018, 6.399], [1.081, 10.842, 9.199], [11.356, 7.536, 9.4], [2.725, 3.125, 2.78], [0.616, 4.456, 2.936], [4.211, 5.23, 5.439], [0.536, 7.528, 4.209], [10.099, 4.058, 4.084], [9.768, 1.893, 0.106], [4.258, 4.362, 1.459], [0.084, 0.559, 11.051], [1.352, 3.998, 11.014], [9.68, 4.317, 9.02]]}}, "structure_relaxed_by_dft": {"cubic_cell_side_angstrom": 11.559, "positions_angstrom": {"B": [[6.152, 7.713, 8.884], [6.871, 0.155, 1.66], [8.405, 6.248, 0.435], [4.298, 6.297, 7.153], [1.102, 9.825, 2.053], [3.961, 1.852, 8.843], [5.888, 6.194, 7.965], [5.315, 7.752, 7.316], [0.992, 6.415, 2.581], [0.462, 7.221, 1.125], [11.023, 7.454, 2.511], [5.923, 2.058, 6.447], [5.682, 9.075, 5.162], [10.641, 0.247, 3.518], [9.538, 0.446, 5.702], [2.169, 7.172, 1.467], [11.42, 9.085, 3.141], [5.548, 6.271, 9.697], [4.89, 7.856, 10.144], [8.486, 6.188, 3.743], [4.729, 8.782, 8.625], [7.28, 11.54, 11.236], [2.372, 7.51, 3.23], [9.239, 0.596, 1.462], [1.428, 8.647, 0.739], [3.831, 6.417, 10.018], [2.46, 11.358, 6.044], [8.015, 4.356, 2.175], [3.284, 7.972, 9.338], [1.724, 10.027, 5.172], [3.579, 7.895, 7.567], [8.123, 0.164, 3.726], [1.633, 9.217, 3.633], [2.593, 8.86, 2.097], [4.446, 5.389, 8.679], [11.328, 8.798, 1.412], [8.808, 9.224, 6.989], [8.128, 10.422, 9.081], [3.038, 6.439, 8.417]], "H": [[3.676, 9.339, 1.946], [4.223, 11.476, 3.5], [3.055, 0.585, 5.369], [7.26, 8.107, 9.063], [5.965, 8.266, 6.331], [5.944, 3.199, 6.794], [4.209, 2.416, 7.791], [10.569, 9.684, 3.719], [3.274, 7.108, 3.881], [7.66, 6.84, 3.176], [1.679, 2.785, 6.067], [8.279, 7.315, 0.962], [9.92, 7.014, 2.56], [6.802, 5.581, 7.508], [10.526, 11.064, 8.017], [4.379, 4.211, 8.718], [8.954, 6.584, 4.767], [2.88, 10.149, 5.844], [10.423, 9.218, 0.747], [7.629, 3.211, 2.255], [6.291, 5.579, 10.475], [0.109, 6.536, 0.236], [6.642, 8.706, 4.557], [3.12, 2.479, 9.47], [9.17, 4.713, 7.641], [4.849, 9.975, 8.58], [8.455, 10.199, 1.054], [1.051, 9.401, 5.953], [8.907, 9.711, 9.652], [2.866, 8.439, 6.79], [10.244, 4.321, 5.425], [4.949, 10.765, 6.221], [10.258, 6.341, 6.348], [8.438, 8.806, 5.93], [4.592, 8.755, 4.811], [9.84, 2.567, 3.843], [5.112, 8.381, 11.195], [9.588, 0.825, 6.845], [3.706, 1.363, 0.354]], "N": [[8.158, 11.166, 0.89], [8.241, 0.124, 5.168], [8.028, 10.264, 7.621], [6.788, 0.137, 3.089], [6.592, 1.068, 7.304], [7.681, 5.071, 0.965], [5.354, 1.738, 5.134], [6.244, 0.637, 0.471], [9.313, 0.363, 2.927], [8.825, 4.887, 3.259], [5.408, 3.372, 0.401], [5.754, 10.588, 5.597], [7.379, 11.39, 9.815], [11.363, 10.545, 7.723], [5.175, 1.542, 9.708], [10.753, 0.237, 4.988]], "Si": [[1.125, 5.916, 8.162], [1.173, 2.114, 0.912], [0.403, 0.134, 1.937], [8.238, 2.811, 10.026], [6.834, 4.119, 11.355], [5.447, 0.276, 4.224], [4.341, 3.114, 4.491], [10.919, 4.233, 0.584], [0.422, 3.755, 8.787], [7.184, 11.264, 6.487], [10.658, 8.771, 7.63], [5.022, 1.749, 11.39], [6.706, 1.294, 9.03], [2.622, 0.497, 8.037], [9.777, 5.982, 10.59], [1.097, 2.093, 7.263], [0.429, 0.085, 6.262], [1.623, 8.794, 10.249], [2.981, 5.762, 0.159], [5.18, 5.049, 3.464], [0.024, 7.018, 6.418], [0.986, 10.844, 9.259], [11.334, 7.434, 9.477], [2.685, 3.009, 2.649], [0.564, 4.428, 2.678], [4.191, 5.133, 5.47], [0.592, 7.506, 4.214], [10.172, 3.998, 3.977], [9.866, 2.099, 0.202], [4.25, 4.291, 1.424], [0.001, 0.52, 11.132], [1.361, 4.011, 10.995], [9.678, 4.301, 8.98]]}}, "notes_on_the_results": {"known_limit": "A later test found that the cells of amorphous B₃₁H₃₀Si₂₆N₁₃ at 1.733 g/cm³ (a packing of 75) have partly unmixed. On average, Si is 47% of the atoms in a cell's richer half and 10% in the other, where a random mix would give about 32% and 20%. The means over the cells may therefore depend on their size, and needn't be a uniform film's. "}, "run_times": ["melt and quenches on learned NEPs in LAMMPS, and an anneal on PET-MAD-S 1.6, 6 runs (127 atoms): 6,360 to 8,201 s each on 4 vCPUs (AMD EPYC).", "r²SCAN+rVV10 relaxation in VASP, 6 runs (127 atoms): 679 to 1,544 s each on 16 vCPUs (AMD EPYC, Intel Xeon).", "r²SCAN response to a field in VASP, 4 runs (127 atoms): 794 to 2,305 s each on 16 vCPUs (AMD EPYC, Intel Xeon).", "r²SCAN+rVV10 force constants in VASP, 3 runs (127 atoms): 676 to 980 s each on 16 vCPUs (AMD EPYC, Intel Xeon).", "r²SCAN+rVV10 elastic constants in VASP, 6 runs (127 atoms): 693 to 1,803 s each on 16 vCPUs (AMD EPYC, Intel Xeon).", "HSE06 levels in VASP, 4 runs (127 atoms): 98 to 156 s each on 16 vCPUs (AMD EPYC, Intel Xeon).", "r²SCAN optical spectrum in VASP, 4 runs (127 atoms): 503 to 842 s each on 16 vCPUs (AMD EPYC).", "r²SCAN+rVV10 force constants in VASP, with no result: 645 s on 16 vCPUs (AMD EPYC)."]}